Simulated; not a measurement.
{"material": "amorphous Ti₀.₈La₀.₂O₁.₉ on monolayer MoS₂", "family": "amorphous insulators on monolayer channels", "design": {"channel": "MoS2", "host": "Ti", "guest": "La", "share": 0.2, "nitrogen": 0}, "what": "one periodic stack of amorphous Ti₀.₈La₀.₂O₁.₉ and monolayer MoS₂, with two interfaces", "formula": "La8Mo12Ti32H8O80S24", "method": "A stack is periodic, with one perfect trigonal prismatic sheet of 12 formula units between the two faces of a film of the insulator. The film was melted and quenched alone by the learned potential PET-MAD, with every mass set to 25 u, and four hydrogens on each face, which extra anions balance (two H₂O in an oxide). Restraints kept it within 21 Å, the anions apart, and each hydrogen on an anion near its face. That potential, with D3's dispersion, laid the sheet on the film and set the stack's height. Then r²SCAN+rVV10 relaxed its atoms for up to about eight steps at Γ, and r²SCAN at one other k-point lined up the sheet and the film's middle by the potentials at their atoms. The insulator's edges are medians over 6 cells of the glass alone, which PET-MAD quenched and r²SCAN relaxed. They are from PBE0 with 1/ε∞ of exact exchange, in one snapshot of PET-MAD's zero-point and 300 K vibrations. The sheet is cut from the 2H crystal, as r²SCAN+rVV10 relaxes that. Its edges are the free sheet's in HSE06, each moved as spin–orbit coupling moves r²SCAN's. The code is our DFT code, but for the crystal, the spin–orbit shifts and the glass's ε∞, which are VASP's.", "check_against_measurements": {"summary": "This method failed its check, against 20 barriers for holes by photoemission on MoS₂ and WS₂ of one or more layers. A change of insulator was 1.31 eV off (root mean square), where 0.5 was allowed and predicting no change gives 1.28. The values were 1.0 eV off, and the worst, one each of TiO₂ and ZnO, 2.5 eV. Three changes of channel on silica were 0.95 eV off, against 0.57. Six conduction edges by internal photoemission were from 0.4 eV too low to 1.4 eV too high. These figures are from before hydrogen was tethered to the anions in the melt. The channel's gap, which the barrier for electrons subtracts, is unchecked, as are the density, the permittivity and the bonds.", "properties": {}}, "caveats": ["The barriers rest on the dipoles of the film's faces, which the potential and the assumed amount of hydrogen set, and the standard errors leave that out. The potential feels no long-range field, and nothing keeps a film unpolarised. So a stack's barriers are for the film's middle, between faces whose own can differ by 2 eV. An insulator that is grown on a sheet may meet it quite differently, and its screening of the sheet's gap isn't included.", "A stack has a gap if r²SCAN gives it over 0.3 eV at its one k-point. The others are averaged in, and the mean is unsound if they are the majority.", "By our own rule, a cell is partly crystallised if its cations' strongest Bragg peak is over half a perfect crystal's. Glassy ones have 0.15 to 0.4 of it, and some lie between.", "The hybrid's gaps of these glasses can miss those of real films by about 2 eV either way. Silica's is 9.9 eV against a measured 8.9 (Afanas'ev and Stesmans, 2000).", "The quick quench leaves defects in some films, such as molecules of water, or silicon with under four anions."], "against_photoemission": "This very pair wasn't compared. In the check's TiO₂ on monolayer MoS₂, the barrier for holes is within 0.1 eV of one group's measured value. In the check's TiO₂ on multilayer MoS₂, the barrier for holes is 2.49 eV above one group's measured value. Those two groups' measurements conflict by about 2.5 eV, once the calculated change with thickness is allowed for. This design may miss by another amount.", "this_stack": {"electron_barrier_ev": 1.527, "hole_barrier_ev": 1.216, "r2scan_gap_at_one_k_point_ev": 2.13}, "mean_of_all_stacks": {"electron_barrier_ev": 1.113, "hole_barrier_ev": 1.63, "percent_with_a_gap": 100.0}, "partly_crystallised": false, "strongest_bragg_peak_of_the_cations": 0.154, "closest_pair_across_without_hydrogen": {"atoms": "S–O", "angstrom": 3.16}, "hydrogens_on_no_anion": 0, "oxygens_with_two_or_more_hydrogens": 1, "quench_ps": 14.7, "structure_from_learned_potential": {"lattice_angstrom": [[11.0, 0.0, 0.0], [-5.5, 9.526, 0.0], [0.0, 0.0, 25.323]], "sites_fractional": [["Mo", 0.1719, 0.663, 0.0486], ["S", 0.8384, 0.3297, 0.9877], ["S", 0.8391, 0.3311, 0.11], ["Mo", 0.3382, 0.9963, 0.049], ["S", 0.0054, 0.6638, 0.9877], ["S", 0.0057, 0.6637, 0.1101], ["Mo", 0.1724, 0.1629, 0.0488], ["S", 0.8385, 0.8286, 0.9879], ["S", 0.8388, 0.8298, 0.1104], ["Mo", 0.3378, 0.4952, 0.0486], ["S", 0.0057, 0.1629, 0.9874], ["S", 0.0061, 0.1632, 0.1102], ["Mo", 0.5042, 0.8285, 0.0484], ["S", 0.1716, 0.4961, 0.9873], ["S", 0.1722, 0.4968, 0.1099], ["Mo", 0.5042, 0.3294, 0.0494], ["S", 0.1719, 0.9965, 0.9875], ["S", 0.172, 0.9969, 0.1103], ["Mo", 0.6716, 0.6624, 0.0491], ["S", 0.3385, 0.3289, 0.9875], ["S", 0.3379, 0.33, 0.1104], ["Mo", 0.8395, 0.996, 0.0488], ["S", 0.5049, 0.6618, 0.9874], ["S", 0.5038, 0.6619, 0.1096], ["Mo", 0.6714, 0.1631, 0.0491], ["S", 0.3384, 0.83, 0.9873], ["S", 0.3381, 0.8291, 0.11], ["Mo", 0.8382, 0.497, 0.0489], ["S", 0.5056, 0.1639, 0.9882], ["S", 0.5048, 0.1631, 0.1105], ["Mo", 0.0057, 0.8301, 0.049], ["S", 0.6703, 0.4955, 0.9879], ["S", 0.6715, 0.4965, 0.1106], ["Mo", 0.0058, 0.3295, 0.0488], ["S", 0.6725, 0.9968, 0.9876], ["S", 0.6713, 0.9951, 0.1098], ["O", 0.3865, 0.505, 0.3257], ["Ti", 0.523, 0.2375, 0.3888], ["Ti", 0.9345, 0.2529, 0.7769], ["O", 0.4022, 0.2994, 0.3962], ["O", 0.8801, 0.0626, 0.3108], ["La", 0.5731, 0.1092, 0.7686], ["La", 0.0763, 0.6174, 0.739], ["Ti", 0.7256, 0.6832, 0.7419], ["O", 0.4999, 0.4023, 0.5947], ["Ti", 0.0714, 0.3521, 0.5986], ["O", 0.6686, 0.6532, 0.3065], ["O", 0.2595, 0.3921, 0.606], ["Ti", 0.5031, 0.6849, 0.2987], ["O", 0.135, 0.5136, 0.6478], ["O", 0.8787, 0.3677, 0.2868], ["O", 0.0366, 0.4366, 0.5468], ["Ti", 0.381, 0.4736, 0.3945], ["O", 0.8076, 0.2679, 0.736], ["O", 0.7908, 0.9504, 0.5691], ["O", 0.8223, 0.5046, 0.8793], ["O", 0.5873, 0.0013, 0.412], ["O", 0.0548, 0.7514, 0.6596], ["Ti", 0.7944, 0.1664, 0.3017], ["O", 0.3589, 0.1407, 0.7587], ["O", 0.9911, 0.1879, 0.5491], ["Ti", 0.8536, 0.4171, 0.3502], ["O", 0.4592, 0.9454, 0.6929], ["O", 0.1315, 0.6629, 0.481], ["Ti", 0.787, 0.1293, 0.574], ["O", 0.983, 0.4722, 0.4094], ["O", 0.4638, 0.6842, 0.6424], ["Ti", 0.9729, 0.9972, 0.5553], ["O", 0.3534, 0.0711, 0.4524], ["Ti", 0.7414, 0.929, 0.8252], ["O", 0.4572, 0.1138, 0.8627], ["Ti", 0.5333, 0.8296, 0.7082], ["O", 0.0762, 0.9727, 0.7181], ["O", 0.6115, 0.2557, 0.4516], ["O", 0.1986, 0.3288, 0.4268], ["O", 0.4104, 0.0642, 0.3511], ["O", 0.5704, 0.8929, 0.7768], ["Ti", 0.6967, 0.9226, 0.4111], ["O", 0.819, 0.8772, 0.7697], ["O", 0.838, 0.785, 0.6799], ["O", 0.3255, 0.425, 0.7189], ["Ti", 0.7303, 0.5003, 0.8191], ["O", 0.5833, 0.791, 0.8649], ["O", 0.8823, 0.8445, 0.4983], ["Ti", 0.3993, 0.4528, 0.552], ["O", 0.5903, 0.3252, 0.8019], ["O", 0.6649, 0.3921, 0.3534], ["O", 0.6677, 0.5281, 0.6897], ["O", 0.6295, 0.8084, 0.4681], ["O", 0.561, 0.6757, 0.7341], ["La", 0.9644, 0.2786, 0.4581], ["O", 0.3664, 0.3256, 0.5033], ["O", 0.0719, 0.4294, 0.7896], ["O", 0.8082, 0.7916, 0.4011], ["O", 0.604, 0.834, 0.3493], ["O", 0.0725, 0.9008, 0.5739], ["O", 0.8377, 0.5999, 0.5836], ["O", 0.9007, 0.6148, 0.3611], ["O", 0.3434, 0.6005, 0.5224], ["Ti", 0.9798, 0.6316, 0.4336], ["Ti", 0.4429, 0.0137, 0.6253], ["Ti", 0.7231, 0.6083, 0.3627], ["O", 0.3521, 0.6119, 0.4157], ["O", 0.3314, 0.8477, 0.5989], ["O", 0.5799, 0.5616, 0.4149], ["O", 0.3103, 0.8249, 0.3974], ["Ti", 0.3826, 0.2204, 0.8296], ["Ti", 0.3079, 0.5458, 0.6748], ["O", 0.1473, 0.0602, 0.3943], ["Ti", 0.781, 0.301, 0.6615], ["O", 0.8714, 0.9471, 0.874], ["O", 0.8087, 0.235, 0.371], ["O", 0.8555, 0.6064, 0.7677], ["Ti", 0.8974, 0.9856, 0.6992], ["O", 0.3191, 0.6642, 0.7284], ["O", 0.1935, 0.0758, 0.8366], ["Ti", 0.4757, 0.917, 0.3446], ["O", 0.7916, 0.1181, 0.8216], ["La", 0.4017, 0.5666, 0.803], ["O", 0.8849, 0.0488, 0.4261], ["La", 0.5442, 0.8001, 0.5631], ["La", 0.4395, 0.316, 0.6801], ["La", 0.66, 0.3925, 0.5356], ["O", 0.4294, 0.8745, 0.4973], ["Ti", 0.2564, 0.9555, 0.3994], ["Ti", 0.1826, 0.9843, 0.775], ["Ti", 0.837, 0.6239, 0.6522], ["O", 0.985, 0.1511, 0.737], ["O", 0.591, 0.2174, 0.6746], ["O", 0.6147, 0.0199, 0.6042], ["Ti", 0.3126, 0.6999, 0.4676], ["O", 0.194, 0.8326, 0.782], ["O", 0.3049, 0.0689, 0.6433], ["O", 0.0675, 0.8249, 0.4249], ["O", 0.095, 0.0777, 0.4902], ["O", 0.5939, 0.5988, 0.5276], ["O", 0.4915, 0.1258, 0.5489], ["O", 0.7274, 0.1284, 0.5049], ["O", 0.3906, 0.7695, 0.3002], ["O", 0.0102, 0.039, 0.6328], ["O", 0.8224, 0.1679, 0.2179], ["O", 0.6108, 0.0551, 0.298], ["O", 0.8852, 0.487, 0.6714], ["O", 0.7587, 0.2948, 0.5877], ["La", 0.098, 0.6708, 0.5763], ["Ti", 0.9795, 0.9421, 0.4337], ["Ti", 0.5279, 0.0722, 0.4886], ["O", 0.6436, 0.6008, 0.8126], ["O", 0.7179, 0.9454, 0.6854], ["Ti", 0.1152, 0.9443, 0.6449], ["O", 0.8165, 0.58, 0.4674], ["O", 0.9056, 0.2308, 0.638], ["O", 0.5301, 0.7041, 0.228], ["O", 0.3758, 0.3719, 0.8453], ["Ti", 0.7109, 0.6932, 0.4732], ["Ti", 0.2479, 0.2001, 0.4494], ["H", 0.7593, 0.091, 0.1952], ["H", 0.4755, 0.7359, 0.2089], ["H", 0.8415, 0.2533, 0.1998], ["H", 0.8573, 0.9752, 0.2942], ["H", 0.89, 0.5809, 0.9006], ["H", 0.3908, 0.0315, 0.8818], ["H", 0.9713, 0.9862, 0.8691], ["H", 0.6128, 0.7639, 0.8966]]}, "structure_after_r2scan": {"lattice_angstrom": [[11.0, 0.0, 0.0], [-5.5, 9.526, 0.0], [0.0, 0.0, 25.323]], "sites_fractional": [["Mo", 0.1655, 0.6074, 0.0459], ["S", 0.8314, 0.2741, 0.9842], ["S", 0.8329, 0.2756, 0.1074], ["Mo", 0.3319, 0.9404, 0.0466], ["S", 0.9985, 0.6077, 0.9843], ["S", 0.9987, 0.6077, 0.1075], ["Mo", 0.1657, 0.1076, 0.046], ["S", 0.8319, 0.7739, 0.9842], ["S", 0.8319, 0.7742, 0.1078], ["Mo", 0.332, 0.4406, 0.0456], ["S", 0.9991, 0.1076, 0.9843], ["S", 0.9989, 0.1077, 0.1075], ["Mo", 0.4989, 0.7741, 0.0463], ["S", 0.1653, 0.4409, 0.9839], ["S", 0.1657, 0.4408, 0.1074], ["Mo", 0.4986, 0.2742, 0.0464], ["S", 0.1658, 0.9409, 0.9844], ["S", 0.1649, 0.9409, 0.1078], ["Mo", 0.6653, 0.6075, 0.0461], ["S", 0.3325, 0.2736, 0.9842], ["S", 0.3318, 0.2746, 0.1077], ["Mo", 0.8323, 0.9408, 0.0458], ["S", 0.4991, 0.6079, 0.9842], ["S", 0.4982, 0.6064, 0.1074], ["Mo", 0.6655, 0.1076, 0.0464], ["S", 0.3326, 0.7746, 0.9845], ["S", 0.3318, 0.7732, 0.108], ["Mo", 0.8315, 0.4411, 0.0459], ["S", 0.4984, 0.1067, 0.9852], ["S", 0.4987, 0.1075, 0.1082], ["Mo", 0.9985, 0.7744, 0.046], ["S", 0.6641, 0.4403, 0.9845], ["S", 0.6655, 0.4413, 0.1079], ["Mo", 0.9989, 0.2744, 0.0458], ["S", 0.6655, 0.9412, 0.9847], ["S", 0.6661, 0.9411, 0.1079], ["O", 0.3855, 0.5166, 0.3263], ["Ti", 0.5381, 0.2591, 0.387], ["Ti", 0.9468, 0.2746, 0.7799], ["O", 0.4131, 0.3166, 0.3984], ["O", 0.8397, 0.0564, 0.3314], ["La", 0.5862, 0.1328, 0.7685], ["La", 0.0724, 0.6203, 0.7383], ["Ti", 0.73, 0.7077, 0.7436], ["O", 0.5065, 0.423, 0.5984], ["Ti", 0.0761, 0.372, 0.5997], ["O", 0.6724, 0.6779, 0.3054], ["O", 0.2644, 0.4164, 0.6051], ["Ti", 0.4965, 0.6962, 0.2984], ["O", 0.1361, 0.5298, 0.6497], ["O", 0.8704, 0.3704, 0.2851], ["O", 0.0414, 0.4566, 0.5477], ["Ti", 0.3871, 0.4889, 0.3955], ["O", 0.832, 0.3111, 0.7394], ["O", 0.7959, 0.9703, 0.5696], ["O", 0.8059, 0.4757, 0.8693], ["O", 0.5909, 0.0179, 0.4116], ["O", 0.0573, 0.7729, 0.6605], ["Ti", 0.7741, 0.1739, 0.3041], ["O", 0.3529, 0.1363, 0.7591], ["O", 0.9953, 0.2082, 0.5508], ["Ti", 0.8519, 0.4364, 0.3473], ["O", 0.4607, 0.9624, 0.6934], ["O", 0.1319, 0.6745, 0.4799], ["Ti", 0.7907, 0.1483, 0.5756], ["O", 0.9762, 0.4806, 0.407], ["O", 0.4717, 0.7096, 0.6441], ["Ti", 0.978, 0.0149, 0.5558], ["O", 0.3507, 0.0812, 0.4577], ["Ti", 0.7309, 0.9401, 0.8247], ["O", 0.4877, 0.1577, 0.8589], ["Ti", 0.5343, 0.848, 0.7088], ["O", 0.0771, 0.9915, 0.7194], ["O", 0.6106, 0.2732, 0.4523], ["O", 0.209, 0.3464, 0.4295], ["O", 0.4124, 0.0814, 0.3543], ["O", 0.5669, 0.9107, 0.7788], ["Ti", 0.7075, 0.9485, 0.4073], ["O", 0.8234, 0.9001, 0.7722], ["O", 0.8392, 0.81, 0.6807], ["O", 0.3311, 0.4433, 0.7173], ["Ti", 0.7241, 0.5077, 0.8119], ["O", 0.5675, 0.7899, 0.8626], ["O", 0.8884, 0.8637, 0.4984], ["Ti", 0.4098, 0.4716, 0.5548], ["O", 0.5762, 0.3488, 0.784], ["O", 0.6676, 0.4206, 0.351], ["O", 0.6716, 0.5539, 0.6903], ["O", 0.6402, 0.8326, 0.4662], ["O", 0.5632, 0.6964, 0.737], ["La", 0.9778, 0.3033, 0.4633], ["O", 0.3834, 0.3459, 0.5053], ["O", 0.0929, 0.4474, 0.7937], ["O", 0.817, 0.8175, 0.3996], ["O", 0.5885, 0.8369, 0.3516], ["O", 0.0769, 0.9206, 0.5753], ["O", 0.8405, 0.6234, 0.584], ["O", 0.9055, 0.6356, 0.359], ["O", 0.3469, 0.6225, 0.5234], ["Ti", 0.9828, 0.6474, 0.4316], ["Ti", 0.4454, 0.0312, 0.6257], ["Ti", 0.729, 0.634, 0.3613], ["O", 0.3567, 0.6263, 0.4171], ["O", 0.3343, 0.866, 0.5984], ["O", 0.5873, 0.5847, 0.4146], ["O", 0.3089, 0.8382, 0.3974], ["Ti", 0.3782, 0.2304, 0.8271], ["Ti", 0.3134, 0.5646, 0.6742], ["O", 0.1558, 0.0816, 0.3969], ["Ti", 0.7918, 0.3235, 0.6628], ["O", 0.8385, 0.9391, 0.881], ["O", 0.7731, 0.2501, 0.3696], ["O", 0.8568, 0.6256, 0.7655], ["Ti", 0.9031, 0.0109, 0.6995], ["O", 0.3202, 0.6805, 0.7284], ["O", 0.1973, 0.0848, 0.8388], ["Ti", 0.4664, 0.9206, 0.3467], ["O", 0.7951, 0.133, 0.8205], ["La", 0.3935, 0.5822, 0.804], ["O", 0.8921, 0.0718, 0.4321], ["La", 0.5499, 0.8205, 0.5627], ["La", 0.4549, 0.3348, 0.6885], ["La", 0.6633, 0.4117, 0.5368], ["O", 0.4359, 0.8933, 0.4968], ["Ti", 0.2603, 0.9763, 0.4022], ["Ti", 0.1752, 0.9872, 0.7772], ["Ti", 0.8405, 0.6498, 0.6527], ["O", 0.9953, 0.1778, 0.7369], ["O", 0.603, 0.2338, 0.6769], ["O", 0.6187, 0.0375, 0.6051], ["Ti", 0.3162, 0.7163, 0.4683], ["O", 0.1801, 0.832, 0.7832], ["O", 0.3115, 0.0901, 0.6447], ["O", 0.0697, 0.8423, 0.4251], ["O", 0.1042, 0.0999, 0.4929], ["O", 0.5988, 0.6205, 0.5279], ["O", 0.4976, 0.1443, 0.5505], ["O", 0.7341, 0.1547, 0.5062], ["O", 0.3809, 0.7753, 0.3005], ["O", 0.0146, 0.0601, 0.6336], ["O", 0.8262, 0.1436, 0.2245], ["O", 0.5943, 0.0606, 0.2962], ["O", 0.8889, 0.5111, 0.6691], ["O", 0.7661, 0.3168, 0.5892], ["La", 0.0986, 0.6912, 0.5768], ["Ti", 0.9851, 0.9632, 0.4352], ["Ti", 0.5334, 0.0915, 0.4898], ["O", 0.651, 0.6203, 0.814], ["O", 0.7225, 0.9723, 0.6894], ["Ti", 0.1212, 0.9667, 0.6468], ["O", 0.8219, 0.5983, 0.4662], ["O", 0.909, 0.2472, 0.6398], ["O", 0.5255, 0.7217, 0.2268], ["O", 0.3729, 0.3833, 0.8412], ["Ti", 0.7138, 0.7142, 0.4725], ["Ti", 0.2603, 0.2186, 0.453], ["H", 0.7624, 0.0566, 0.2068], ["H", 0.4636, 0.7481, 0.2097], ["H", 0.8449, 0.218, 0.1996], ["H", 0.837, 0.982, 0.31], ["H", 0.8801, 0.5351, 0.8932], ["H", 0.4459, 0.0873, 0.8861], ["H", 0.9392, 0.9839, 0.878], ["H", 0.6081, 0.7552, 0.8883]]}, "definitions": "The barrier for holes is the channel's valence edge less the insulator's, and that for electrons is the insulator's conduction edge less the channel's. By our own rule, the glass's valence edge passes over one filled level for every 20 anions, which in oxides usually puts it 0.2 to 0.7 eV under the highest, and with nitrogen can put it further. Its conduction edge passes over up to as many empty levels that are spread over fewer than ten atoms.", "run_times": ["r²SCAN and HSE06 on the channel in our DFT code, 2 runs (3 to 12 atoms): 8 to 30 s each on 16 vCPUs (AMD EPYC, Intel Xeon).", "melt, quench and vibrations of the glass with PET-MAD, 6 runs (116 atoms): 938 to 2,749 s each on 4 vCPUs (AMD EPYC, Intel Xeon).", "r²SCAN relaxation of the glass in our DFT code, 6 runs (116 atoms): 180 to 1,814 s each on 16 vCPUs (AMD EPYC, Intel Xeon).", "levels of the glass in our DFT code, once with HSE06 and twice with dielectric-dependent PBE0, 6 runs (116 atoms): 400 to 1,444 s each on 16 vCPUs (AMD EPYC, Intel Xeon).", "melt and quench of the film with PET-MAD, 16 runs (128 atoms): 2,041 to 2,748 s each on 4 vCPUs (AMD EPYC).", "relaxation of the sheet on the film with PET-MAD and D3, 16 runs (164 atoms): 357 to 690 s each on 4 vCPUs (AMD EPYC).", "r²SCAN+rVV10 relaxation of the stack in our DFT code, 15 runs (164 atoms): 71 to 168 s each on 16 vCPUs (AMD EPYC, Intel Xeon).", "r²SCAN+rVV10 relaxation of the stack in our DFT code, with no result as it stopped with an error, 2 runs: 251 to 254 s each on 16 vCPUs (AMD EPYC)."]}